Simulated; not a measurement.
{"material": "amorphous Zn₀.₈Al₀.₂O₁.₁ on GaN", "family": "amorphous insulators on GaN and silicon carbide", "design": {"channel": "GaN", "host": "Zn", "guest": "Al", "share": 0.2, "nitrogen": 0}, "what": "one periodic stack of amorphous Zn₀.₈Al₀.₂O₁.₁ and GaN(0001), with two interfaces", "formula": "Al14Ga120Zn56H18N120O86", "method": "Quenched from the melt with the learned potential PET-MAD, and partly relaxed in r²SCAN with the channel's inner planes held. The barriers use this stack's line-up, HSE06 edges for the channel, and dielectric-dependent PBE0 edges for the vibrating glass. The channel is two mirrored halves, whose backs are capped with hydrogen and face each other across a gap.", "check_against_measurements": {"summary": "Barriers for holes were compared with 18 photoemission values from three groups, mostly of simple oxides on GaN. A change of insulator within one group's values was 0.63 eV off, against 1.03 eV for predicting no change, but among the metal oxides alone it was hardly better than predicting no change. Barriers for electrons failed the same check (1.6 eV off, no better than no change), and oxynitrides, the interface's own dipole and the other properties are unchecked.", "properties": {"barrier for holes": {"bar": "missed, with an error in a change of 0.63 eV, where 0.5 was allowed and predicting no change gives 1.03", "least_change_taken_as_resolved": "0.65 eV"}}, "failed": {"barrier for electrons": "an error in a change of 1.63 eV, against a bar of 0.50 and 1.60 for predicting no change"}}, "known_limit": "Against 12 measured cases on GaN and SiC, ten of this method's conduction edges were within about 0.8 eV, as often high as low. MgO's was about 3 eV too low, and that of an oxide of Al and Ti 1.5 eV too high. So a change in the barrier for electrons between insulators was no better than predicting none.", "caveats": ["By our own rule, a cell is partly crystallised if its cations' strongest Bragg peak is over half a perfect crystal's. Glassy ones have 0.15 to 0.4 of it, and some lie between.", "The hybrid's gaps of these glasses can miss those of real films by about 2 eV either way. Silica's is 9.9 eV against a measured 8.9 (Afanas'ev and Stesmans, 2000), and MgO's barriers on GaN are 2.3 eV for holes and 0.1 for electrons, against a measured 1.2 and 2.8 (Supardan and colleagues, 2019)."], "against_photoemission": "This very pair wasn't compared. In the check's ZnO on GaN, the barrier for holes is 0.71 eV below one group's measured value. This design may miss by another amount.", "quench_ps": 14.4, "partly_crystallised": false, "strongest_bragg_peak_of_the_cations": 0.302, "barriers_ev": {"electrons": 0.223, "holes": 0.545}, "r2scan_gap_at_one_k_point_ev": 1.768, "largest_force_left_ev_angstrom": 0.099, "structure_from_learned_potential": {"lattice_angstrom": [[9.567, 5.524, 0.0], [-9.567, 5.524, 0.0], [0.0, 0.0, 48.828]], "sites_fractional": [["Ga", 0.0029, 0.5009, 0.5739], ["Ga", 0.1681, 0.832, 0.5735], ["Ga", 0.0028, 0.0008, 0.5751], ["Ga", 0.1701, 0.3305, 0.5747], ["Ga", 0.3354, 0.6666, 0.576], ["Ga", 0.3338, 0.1638, 0.5707], ["Ga", 0.5041, 0.5, 0.5749], ["Ga", 0.6654, 0.8307, 0.5766], ["Ga", 0.5028, 0.9951, 0.5731], ["Ga", 0.666, 0.331, 0.573], ["Ga", 0.8368, 0.668, 0.5765], ["Ga", 0.8364, 0.1672, 0.5761], ["N", 0.1698, 0.6655, 0.5613], ["N", 0.3362, 0.9969, 0.5602], ["N", 0.1657, 0.1652, 0.5603], ["N", 0.3352, 0.4989, 0.5625], ["N", 0.5018, 0.8278, 0.5611], ["N", 0.5011, 0.3339, 0.5604], ["N", 0.6707, 0.6678, 0.5625], ["N", 0.8328, 0.9982, 0.5631], ["N", 0.6705, 0.1652, 0.5614], ["N", 0.835, 0.5012, 0.5618], ["N", 0.0003, 0.8333, 0.5619], ["N", 0.0029, 0.3322, 0.5622], ["Ga", 0.1677, 0.6665, 0.5214], ["Ga", 0.3337, 0.999, 0.5207], ["Ga", 0.1656, 0.1664, 0.5208], ["Ga", 0.3336, 0.5001, 0.522], ["Ga", 0.5003, 0.8319, 0.5214], ["Ga", 0.5006, 0.3342, 0.5208], ["Ga", 0.6676, 0.6674, 0.5221], ["Ga", 0.8328, 0.9995, 0.5223], ["Ga", 0.6676, 0.1663, 0.5214], ["Ga", 0.8339, 0.501, 0.5216], ["Ga", 0.9996, 0.8332, 0.5217], ["Ga", 0.0001, 0.3328, 0.5218], ["N", 0.0, 0.5, 0.5083], ["N", 0.1667, 0.8333, 0.5083], ["N", 0.0, 0.0, 0.5083], ["N", 0.1667, 0.3333, 0.5083], ["N", 0.3333, 0.6667, 0.5083], ["N", 0.3333, 0.1667, 0.5083], ["N", 0.5, 0.5, 0.5083], ["N", 0.6667, 0.8333, 0.5083], ["N", 0.5, 0.0, 0.5083], ["N", 0.6667, 0.3333, 0.5083], ["N", 0.8333, 0.6667, 0.5083], ["N", 0.8333, 0.1667, 0.5083], ["Ga", 0.0, 0.5, 0.4682], ["Ga", 0.1667, 0.8333, 0.4682], ["Ga", 0.0, 0.0, 0.4682], ["Ga", 0.1667, 0.3333, 0.4682], ["Ga", 0.3333, 0.6667, 0.4682], ["Ga", 0.3333, 0.1667, 0.4682], ["Ga", 0.5, 0.5, 0.4682], ["Ga", 0.6667, 0.8333, 0.4682], ["Ga", 0.5, 0.0, 0.4682], ["Ga", 0.6667, 0.3333, 0.4682], ["Ga", 0.8333, 0.6667, 0.4682], ["Ga", 0.8333, 0.1667, 0.4682], ["N", 0.1667, 0.6667, 0.4551], ["N", 0.3333, 1.0, 0.4551], ["N", 0.1667, 0.1667, 0.4551], ["N", 0.3333, 0.5, 0.4551], ["N", 0.5, 0.8333, 0.4551], ["N", 0.5, 0.3333, 0.4551], ["N", 0.6667, 0.6667, 0.4551], ["N", 0.8333, 1.0, 0.4551], ["N", 0.6667, 0.1667, 0.4551], ["N", 0.8333, 0.5, 0.4551], ["N", 0.0, 0.8333, 0.4551], ["N", 1.0, 0.3333, 0.4551], ["Ga", 0.1667, 0.6667, 0.415], ["Ga", 0.3333, 1.0, 0.415], ["Ga", 0.1667, 0.1667, 0.415], ["Ga", 0.3333, 0.5, 0.415], ["Ga", 0.5, 0.8333, 0.415], ["Ga", 0.5, 0.3333, 0.415], ["Ga", 0.6667, 0.6667, 0.415], ["Ga", 0.8333, 1.0, 0.415], ["Ga", 0.6667, 0.1667, 0.415], ["Ga", 0.8333, 0.5, 0.415], ["Ga", 0.0, 0.8333, 0.415], ["Ga", 1.0, 0.3333, 0.415], ["N", 0.0, 0.5, 0.4019], ["N", 0.1667, 0.8333, 0.4019], ["N", 0.0, 0.0, 0.4019], ["N", 0.1667, 0.3333, 0.4019], ["N", 0.3333, 0.6667, 0.4019], ["N", 0.3333, 0.1667, 0.4019], ["N", 0.5, 0.5, 0.4019], ["N", 0.6667, 0.8333, 0.4019], ["N", 0.5, 0.0, 0.4019], ["N", 0.6667, 0.3333, 0.4019], ["N", 0.8333, 0.6667, 0.4019], ["N", 0.8333, 0.1667, 0.4019], ["Ga", 0.0, 0.5, 0.3619], ["Ga", 0.1667, 0.8333, 0.3619], ["Ga", 0.0, 0.0, 0.3619], ["Ga", 0.1667, 0.3333, 0.3619], ["Ga", 0.3333, 0.6667, 0.3619], ["Ga", 0.3333, 0.1667, 0.3619], ["Ga", 0.5, 0.5, 0.3619], ["Ga", 0.6667, 0.8333, 0.3619], ["Ga", 0.5, 0.0, 0.3619], ["Ga", 0.6667, 0.3333, 0.3619], ["Ga", 0.8333, 0.6667, 0.3619], ["Ga", 0.8333, 0.1667, 0.3619], ["N", 0.1667, 0.6667, 0.3487], ["N", 0.3333, 1.0, 0.3487], ["N", 0.1667, 0.1667, 0.3487], ["N", 0.3333, 0.5, 0.3487], ["N", 0.5, 0.8333, 0.3487], ["N", 0.5, 0.3333, 0.3487], ["N", 0.6667, 0.6667, 0.3487], ["N", 0.8333, 1.0, 0.3487], ["N", 0.6667, 0.1667, 0.3487], ["N", 0.8333, 0.5, 0.3487], ["N", 0.0, 0.8333, 0.3487], ["N", 1.0, 0.3333, 0.3487], ["H", 0.3333, 1.0, 0.3279], ["H", 0.1667, 0.1667, 0.3279], ["H", 0.3333, 0.5, 0.3279], ["H", 0.5, 0.8333, 0.3279], ["H", 0.6667, 0.6667, 0.3279], ["H", 0.6667, 0.1667, 0.3279], ["H", 0.8333, 0.5, 0.3279], ["H", 0.0, 0.8333, 0.3279], ["H", 1.0, 0.3333, 0.3279], ["Ga", 0.0032, 0.5015, 0.9996], ["Ga", 0.1707, 0.8356, 0.0004], ["Ga", 0.0018, 0.0023, 0.001], ["Ga", 0.165, 0.3361, 0.9999], ["Ga", 0.3381, 0.6729, 0.9991], ["Ga", 0.3333, 0.1676, 0.0005], ["Ga", 0.5007, 0.5024, 0.0001], ["Ga", 0.6703, 0.8353, 0.9998], ["Ga", 0.5063, 0.008, 0.9996], ["Ga", 0.6673, 0.3354, 0.0015], ["Ga", 0.8367, 0.668, 0.0005], ["Ga", 0.8279, 0.168, 0.0007], ["N", 0.1711, 0.6699, 0.0128], ["N", 0.3356, 0.002, 0.013], ["N", 0.1661, 0.1699, 0.0132], ["N", 0.3341, 0.504, 0.0124], ["N", 0.5045, 0.8378, 0.0123], ["N", 0.4982, 0.3353, 0.0132], ["N", 0.669, 0.6671, 0.0131], ["N", 0.835, 0.0023, 0.0128], ["N", 0.6657, 0.1703, 0.0149], ["N", 0.8372, 0.503, 0.013], ["N", 0.0029, 0.8347, 0.0133], ["N", 0.9989, 0.3341, 0.0131], ["Ga", 0.1675, 0.667, 0.053], ["Ga", 0.334, 0.0003, 0.0531], ["Ga", 0.1667, 0.1674, 0.0532], ["Ga", 0.3334, 0.5007, 0.0528], ["Ga", 0.5006, 0.8341, 0.0527], ["Ga", 0.4996, 0.3335, 0.0532], ["Ga", 0.6669, 0.6666, 0.0532], ["Ga", 0.8335, 0.0004, 0.0531], ["Ga", 0.6663, 0.1667, 0.0539], ["Ga", 0.8343, 0.5004, 0.0532], ["Ga", 0.0006, 0.8334, 0.0533], ["Ga", 0.9999, 0.3334, 0.053], ["N", 0.0, 0.5, 0.0663], ["N", 0.1667, 0.8333, 0.0663], ["N", 0.0, 0.0, 0.0663], ["N", 0.1667, 0.3333, 0.0663], ["N", 0.3333, 0.6667, 0.0663], ["N", 0.3333, 0.1667, 0.0663], ["N", 0.5, 0.5, 0.0663], ["N", 0.6667, 0.8333, 0.0663], ["N", 0.5, 0.0, 0.0663], ["N", 0.6667, 0.3333, 0.0663], ["N", 0.8333, 0.6667, 0.0663], ["N", 0.8333, 0.1667, 0.0663], ["Ga", 0.0, 0.5, 0.1064], ["Ga", 0.1667, 0.8333, 0.1064], ["Ga", 0.0, 0.0, 0.1064], ["Ga", 0.1667, 0.3333, 0.1064], ["Ga", 0.3333, 0.6667, 0.1064], ["Ga", 0.3333, 0.1667, 0.1064], ["Ga", 0.5, 0.5, 0.1064], ["Ga", 0.6667, 0.8333, 0.1064], ["Ga", 0.5, 0.0, 0.1064], ["Ga", 0.6667, 0.3333, 0.1064], ["Ga", 0.8333, 0.6667, 0.1064], ["Ga", 0.8333, 0.1667, 0.1064], ["N", 0.1667, 0.6667, 0.1195], ["N", 0.3333, 1.0, 0.1195], ["N", 0.1667, 0.1667, 0.1195], ["N", 0.3333, 0.5, 0.1195], ["N", 0.5, 0.8333, 0.1195], ["N", 0.5, 0.3333, 0.1195], ["N", 0.6667, 0.6667, 0.1195], ["N", 0.8333, 1.0, 0.1195], ["N", 0.6667, 0.1667, 0.1195], ["N", 0.8333, 0.5, 0.1195], ["N", 0.0, 0.8333, 0.1195], ["N", 1.0, 0.3333, 0.1195], ["Ga", 0.1667, 0.6667, 0.1596], ["Ga", 0.3333, 1.0, 0.1596], ["Ga", 0.1667, 0.1667, 0.1596], ["Ga", 0.3333, 0.5, 0.1596], ["Ga", 0.5, 0.8333, 0.1596], ["Ga", 0.5, 0.3333, 0.1596], ["Ga", 0.6667, 0.6667, 0.1596], ["Ga", 0.8333, 1.0, 0.1596], ["Ga", 0.6667, 0.1667, 0.1596], ["Ga", 0.8333, 0.5, 0.1596], ["Ga", 0.0, 0.8333, 0.1596], ["Ga", 1.0, 0.3333, 0.1596], ["N", 0.0, 0.5, 0.1727], ["N", 0.1667, 0.8333, 0.1727], ["N", 0.0, 0.0, 0.1727], ["N", 0.1667, 0.3333, 0.1727], ["N", 0.3333, 0.6667, 0.1727], ["N", 0.3333, 0.1667, 0.1727], ["N", 0.5, 0.5, 0.1727], ["N", 0.6667, 0.8333, 0.1727], ["N", 0.5, 0.0, 0.1727], ["N", 0.6667, 0.3333, 0.1727], ["N", 0.8333, 0.6667, 0.1727], ["N", 0.8333, 0.1667, 0.1727], ["Ga", 0.0, 0.5, 0.2128], ["Ga", 0.1667, 0.8333, 0.2128], ["Ga", 0.0, 0.0, 0.2128], ["Ga", 0.1667, 0.3333, 0.2128], ["Ga", 0.3333, 0.6667, 0.2128], ["Ga", 0.3333, 0.1667, 0.2128], ["Ga", 0.5, 0.5, 0.2128], ["Ga", 0.6667, 0.8333, 0.2128], ["Ga", 0.5, 0.0, 0.2128], ["Ga", 0.6667, 0.3333, 0.2128], ["Ga", 0.8333, 0.6667, 0.2128], ["Ga", 0.8333, 0.1667, 0.2128], ["N", 0.1667, 0.6667, 0.2259], ["N", 0.3333, 1.0, 0.2259], ["N", 0.1667, 0.1667, 0.2259], ["N", 0.3333, 0.5, 0.2259], ["N", 0.5, 0.8333, 0.2259], ["N", 0.5, 0.3333, 0.2259], ["N", 0.6667, 0.6667, 0.2259], ["N", 0.8333, 1.0, 0.2259], ["N", 0.6667, 0.1667, 0.2259], ["N", 0.8333, 0.5, 0.2259], ["N", 0.0, 0.8333, 0.2259], ["N", 1.0, 0.3333, 0.2259], ["H", 0.3333, 1.0, 0.2468], ["H", 0.1667, 0.1667, 0.2468], ["H", 0.3333, 0.5, 0.2468], ["H", 0.5, 0.8333, 0.2468], ["H", 0.6667, 0.6667, 0.2468], ["H", 0.6667, 0.1667, 0.2468], ["H", 0.8333, 0.5, 0.2468], ["H", 0.0, 0.8333, 0.2468], ["H", 1.0, 0.3333, 0.2468], ["Zn", 0.9009, 0.6625, 0.6901], ["O", 0.9844, 0.6507, 0.7613], ["O", 0.8289, 0.9323, 0.7734], ["Zn", 0.2935, 0.3016, 0.7967], ["Zn", 0.1771, 0.8417, 0.8911], ["Al", 0.0157, 0.8114, 0.7401], ["O", 0.83, 0.7042, 0.7287], ["O", 0.6718, 0.1664, 0.8181], ["O", 0.4952, 0.2825, 0.7004], ["O", 0.5386, 0.6892, 0.9039], ["O", 0.1059, 0.8801, 0.858], ["O", 0.5158, 0.4986, 0.6129], ["Zn", 0.002, 0.017, 0.8994], ["Zn", 0.8694, 0.1145, 0.7835], ["O", 0.6854, 0.0697, 0.8742], ["Zn", 0.1557, 0.6525, 0.7368], ["Zn", 0.4966, 0.1313, 0.7215], ["O", 0.8451, 0.6773, 0.9609], ["Zn", 0.6064, 0.7169, 0.8359], ["O", 0.1174, 0.4672, 0.7494], ["O", 0.8427, 0.6689, 0.6154], ["Zn", 0.7177, 0.2659, 0.7815], ["Zn", 0.3227, 0.3299, 0.9467], ["O", 0.9602, 0.7819, 0.8069], ["Zn", 0.2959, 0.5698, 0.6832], ["Zn", 0.0103, 0.6642, 0.944], ["O", 0.3384, 0.3003, 0.652], ["O", 0.3543, 0.6914, 0.9599], ["O", 0.3406, 0.2702, 0.755], ["Zn", 0.0143, 0.1324, 0.8322], ["O", 0.8177, 0.3104, 0.9217], ["O", 0.1705, 0.8309, 0.6111], ["O", 0.6465, 0.8324, 0.7126], ["O", 0.297, 0.1541, 0.9632], ["O", 0.2233, 0.1845, 0.7023], ["Zn", 0.1934, 0.0943, 0.7394], ["Al", 0.8259, 0.8283, 0.8003], ["O", 0.1776, 0.849, 0.961], ["O", 0.7976, 0.1723, 0.9643], ["O", 0.175, 0.3154, 0.6139], ["O", 0.5439, 0.1775, 0.9172], ["O", 0.7294, 0.6947, 0.8613], ["Zn", 0.2258, 0.0831, 0.8542], ["Zn", 0.9367, 0.38, 0.6815], ["Zn", 0.3502, 0.9153, 0.7709], ["O", 0.5011, 0.8049, 0.8424], ["Zn", 0.8258, 0.463, 0.9007], ["Al", 0.9772, 0.6297, 0.7971], ["O", 0.6161, 0.9862, 0.6553], ["O", 0.8292, 0.4722, 0.8092], ["Zn", 0.9628, 0.2714, 0.943], ["Zn", 0.4783, 0.1331, 0.8257], ["O", 0.3635, 0.8666, 0.9039], ["Zn", 0.38, 0.3604, 0.7158], ["O", 0.6574, 0.3242, 0.6106], ["O", 0.8492, 0.4679, 0.7058], ["O", 0.4971, 0.5026, 0.9613], ["O", 0.838, 0.8329, 0.9128], ["O", 0.844, 0.939, 0.829], ["Zn", 0.5948, 0.6666, 0.6909], ["Zn", 0.9184, 0.8114, 0.8506], ["O", 0.172, 0.9313, 0.7614], ["O", 0.1695, 0.0397, 0.6549], ["Zn", 0.6734, 0.1686, 0.6325], ["O", 0.8496, 0.1747, 0.6151], ["Zn", 0.6719, 0.658, 0.634], ["O", 0.3045, 0.4721, 0.7893], ["O", 0.3323, 0.9404, 0.8112], ["O", 0.0037, 0.9677, 0.7278], ["Zn", 0.8347, 0.9988, 0.6318], ["Al", 0.6943, 0.684, 0.8961], ["O", 0.0002, 0.972, 0.9623], ["Zn", 0.3761, 0.8775, 0.943], ["O", 0.6993, 0.5331, 0.9084], ["O", 0.0282, 0.5191, 0.9622], ["Zn", 0.3323, 0.5538, 0.7528], ["O", 0.0174, 0.018, 0.6133], ["O", 0.5684, 0.0239, 0.7051], ["O", 0.5037, 0.9761, 0.6104], ["O", 0.6711, 0.6647, 0.8037], ["O", 0.9306, 0.4096, 0.8692], ["Zn", 0.5139, 0.0473, 0.888], ["O", 0.059, 0.7275, 0.6618], ["Zn", 0.6569, 0.4875, 0.9459], ["Al", 0.2099, 0.8096, 0.6856], ["Al", 0.093, 0.5467, 0.8835], ["O", 0.7838, 0.3479, 0.6564], ["Zn", 0.4722, 0.8277, 0.7222], ["Al", 0.4774, 0.0022, 0.6731], ["O", 0.6575, 0.8257, 0.6159], ["O", 0.4042, 0.5413, 0.7153], ["O", 0.1226, 0.4745, 0.6609], ["Zn", 0.1639, 0.6645, 0.6331], ["Zn", 0.0357, 0.855, 0.6352], ["O", 0.4704, 0.1402, 0.6538], ["O", 0.3562, 0.7591, 0.7553], ["O", 0.0891, 0.7624, 0.7137], ["O", 0.6878, 0.8179, 0.9623], ["Zn", 0.2839, 0.7583, 0.8286], ["O", 0.8224, 0.2157, 0.7595], ["Zn", 0.9639, 0.3085, 0.7328], ["O", 0.9798, 0.1752, 0.9114], ["O", 0.4797, 0.2963, 0.8051], ["O", 0.1761, 0.1248, 0.8145], ["O", 0.0049, 0.502, 0.612], ["Zn", 0.1689, 0.306, 0.8944], ["O", 0.4869, 0.1128, 0.7608], ["O", 0.6607, 0.3378, 0.9642], ["Zn", 0.4915, 0.3117, 0.6279], ["O", 0.3414, 0.3299, 0.9084], ["O", 0.7033, 0.5944, 0.6715], ["Zn", 0.8614, 0.3387, 0.8319], ["Zn", 0.8312, 0.4901, 0.6278], ["Al", 0.1658, 0.9979, 0.9486], ["O", 0.2854, 0.7154, 0.7022], ["O", 0.4162, 0.1328, 0.8638], ["Zn", 0.7429, 0.0209, 0.6897], ["Al", 0.1915, 0.1649, 0.6287], ["Zn", 0.0277, 0.077, 0.6912], ["Zn", 0.4177, 0.7391, 0.882], ["O", 0.162, 0.3463, 0.9616], ["Al", 0.3273, 0.1529, 0.6763], ["O", 0.9771, 0.2654, 0.8119], ["Zn", 0.3567, 0.4878, 0.6345], ["Al", 0.4827, 0.2648, 0.7691], ["Al", 0.4927, 0.8217, 0.6344], ["O", 0.346, 0.8441, 0.6552], ["Zn", 0.6592, 0.4864, 0.8027], ["O", 0.3425, 0.6707, 0.6142], ["O", 0.2331, 0.6692, 0.8641], ["Zn", 0.4374, 0.2407, 0.8986], ["O", 0.03, 0.6398, 0.9048], ["O", 0.473, 0.6643, 0.6581], ["Zn", 0.1904, 0.5261, 0.9435], ["O", 0.1506, 0.9822, 0.9136], ["O", 0.8688, 0.9739, 0.6688], ["O", 0.1225, 0.6183, 0.8075], ["Zn", 0.3427, 0.9919, 0.6251], ["O", 0.168, 0.4764, 0.9056], ["Al", 0.8413, 0.8324, 0.9484], ["Zn", 0.8476, 0.2117, 0.8907], ["Zn", 0.0238, 0.3484, 0.6293], ["Zn", 0.5132, 0.6791, 0.9429], ["Zn", 0.1572, 0.9491, 0.8018], ["Zn", 0.6551, 0.9995, 0.838], ["Zn", 0.6749, 0.396, 0.6825], ["Al", 0.6634, 0.2007, 0.9447], ["O", 0.6572, 0.3971, 0.764], ["Zn", 0.799, 0.8658, 0.7354], ["O", 0.1017, 0.1494, 0.8676], ["O", 0.923, 0.2111, 0.6993], ["O", 0.3253, 0.9958, 0.6936], ["O", 0.3217, 0.1528, 0.608], ["Zn", 0.8064, 0.5233, 0.7406], ["O", 0.5202, 0.0316, 0.9623], ["Zn", 0.1209, 0.4527, 0.7924]]}, "structure_after_r2scan": {"lattice_angstrom": [[9.567, 5.524, 0.0], [-9.567, 5.524, 0.0], [0.0, 0.0, 48.828]], "sites_fractional": [["Ga", 0.0022, 0.5012, 0.5742], ["Ga", 0.1671, 0.8317, 0.5739], ["Ga", 0.0021, 0.0007, 0.5751], ["Ga", 0.1692, 0.3306, 0.5748], ["Ga", 0.3347, 0.6669, 0.5759], ["Ga", 0.333, 0.1637, 0.5707], ["Ga", 0.5028, 0.4995, 0.5747], ["Ga", 0.6644, 0.8302, 0.5767], ["Ga", 0.5017, 0.9951, 0.5734], ["Ga", 0.665, 0.3307, 0.5732], ["Ga", 0.836, 0.6676, 0.5765], ["Ga", 0.8354, 0.167, 0.5761], ["N", 0.169, 0.6657, 0.5613], ["N", 0.3352, 0.9967, 0.5603], ["N", 0.1651, 0.1655, 0.5603], ["N", 0.3343, 0.4991, 0.5624], ["N", 0.5013, 0.8282, 0.5611], ["N", 0.5004, 0.3336, 0.5604], ["N", 0.6699, 0.6675, 0.5625], ["N", 0.8321, 0.9981, 0.563], ["N", 0.6695, 0.165, 0.5615], ["N", 0.8342, 0.5008, 0.5619], ["N", 0.9997, 0.8332, 0.5619], ["N", 0.0022, 0.3325, 0.5623], ["Ga", 0.1676, 0.6666, 0.5216], ["Ga", 0.3336, 0.9989, 0.5209], ["Ga", 0.1656, 0.1666, 0.5209], ["Ga", 0.3334, 0.5001, 0.5221], ["Ga", 0.5003, 0.832, 0.5216], ["Ga", 0.5005, 0.3342, 0.5209], ["Ga", 0.6676, 0.6674, 0.5222], ["Ga", 0.8326, 0.9995, 0.5224], ["Ga", 0.6674, 0.1663, 0.5216], ["Ga", 0.8338, 0.501, 0.5218], ["Ga", 0.9995, 0.8332, 0.5219], ["Ga", 0.0002, 0.333, 0.5219], ["N", 0.0, 0.5, 0.5083], ["N", 0.1667, 0.8333, 0.5083], ["N", 0.0, 0.0, 0.5083], ["N", 0.1667, 0.3333, 0.5083], ["N", 0.3333, 0.6667, 0.5083], ["N", 0.3333, 0.1667, 0.5083], ["N", 0.5, 0.5, 0.5083], ["N", 0.6667, 0.8333, 0.5083], ["N", 0.5, 0.0, 0.5083], ["N", 0.6667, 0.3333, 0.5083], ["N", 0.8333, 0.6667, 0.5083], ["N", 0.8333, 0.1667, 0.5083], ["Ga", 0.0, 0.5, 0.4682], ["Ga", 0.1667, 0.8333, 0.4682], ["Ga", 0.0, 0.0, 0.4682], ["Ga", 0.1667, 0.3333, 0.4682], ["Ga", 0.3333, 0.6667, 0.4682], ["Ga", 0.3333, 0.1667, 0.4682], ["Ga", 0.5, 0.5, 0.4682], ["Ga", 0.6667, 0.8333, 0.4682], ["Ga", 0.5, 0.0, 0.4682], ["Ga", 0.6667, 0.3333, 0.4682], ["Ga", 0.8333, 0.6667, 0.4682], ["Ga", 0.8333, 0.1667, 0.4682], ["N", 0.1667, 0.6667, 0.4551], ["N", 0.3333, 1.0, 0.4551], ["N", 0.1667, 0.1667, 0.4551], ["N", 0.3333, 0.5, 0.4551], ["N", 0.5, 0.8333, 0.4551], ["N", 0.5, 0.3333, 0.4551], ["N", 0.6667, 0.6667, 0.4551], ["N", 0.8333, 1.0, 0.4551], ["N", 0.6667, 0.1667, 0.4551], ["N", 0.8333, 0.5, 0.4551], ["N", 0.0, 0.8333, 0.4551], ["N", 1.0, 0.3333, 0.4551], ["Ga", 0.1667, 0.6667, 0.415], ["Ga", 0.3333, 1.0, 0.415], ["Ga", 0.1667, 0.1667, 0.415], ["Ga", 0.3333, 0.5, 0.415], ["Ga", 0.5, 0.8333, 0.415], ["Ga", 0.5, 0.3333, 0.415], ["Ga", 0.6667, 0.6667, 0.415], ["Ga", 0.8333, 1.0, 0.415], ["Ga", 0.6667, 0.1667, 0.415], ["Ga", 0.8333, 0.5, 0.415], ["Ga", 0.0, 0.8333, 0.415], ["Ga", 1.0, 0.3333, 0.415], ["N", 0.0, 0.5, 0.4019], ["N", 0.1667, 0.8333, 0.4019], ["N", 0.0, 0.0, 0.4019], ["N", 0.1667, 0.3333, 0.4019], ["N", 0.3333, 0.6667, 0.4019], ["N", 0.3333, 0.1667, 0.4019], ["N", 0.5, 0.5, 0.4019], ["N", 0.6667, 0.8333, 0.4019], ["N", 0.5, 0.0, 0.4019], ["N", 0.6667, 0.3333, 0.4019], ["N", 0.8333, 0.6667, 0.4019], ["N", 0.8333, 0.1667, 0.4019], ["Ga", 0.0, 0.5, 0.3619], ["Ga", 0.1667, 0.8333, 0.3619], ["Ga", 0.0, 0.0, 0.3619], ["Ga", 0.1667, 0.3333, 0.3619], ["Ga", 0.3333, 0.6667, 0.3619], ["Ga", 0.3333, 0.1667, 0.3619], ["Ga", 0.5, 0.5, 0.3619], ["Ga", 0.6667, 0.8333, 0.3619], ["Ga", 0.5, 0.0, 0.3619], ["Ga", 0.6667, 0.3333, 0.3619], ["Ga", 0.8333, 0.6667, 0.3619], ["Ga", 0.8333, 0.1667, 0.3619], ["N", 0.1667, 0.6667, 0.3487], ["N", 0.3333, 1.0, 0.3487], ["N", 0.1667, 0.1667, 0.3487], ["N", 0.3333, 0.5, 0.3487], ["N", 0.5, 0.8333, 0.3487], ["N", 0.5, 0.3333, 0.3487], ["N", 0.6667, 0.6667, 0.3487], ["N", 0.8333, 1.0, 0.3487], ["N", 0.6667, 0.1667, 0.3487], ["N", 0.8333, 0.5, 0.3487], ["N", 0.0, 0.8333, 0.3487], ["N", 1.0, 0.3333, 0.3487], ["H", 0.3333, 1.0, 0.3279], ["H", 0.1667, 0.1667, 0.3279], ["H", 0.3333, 0.5, 0.3279], ["H", 0.5, 0.8333, 0.3279], ["H", 0.6667, 0.6667, 0.3279], ["H", 0.6667, 0.1667, 0.3279], ["H", 0.8333, 0.5, 0.3279], ["H", 0.0, 0.8333, 0.3279], ["H", 1.0, 0.3333, 0.3279], ["Ga", 0.0006, 0.5004, 0.9994], ["Ga", 0.1685, 0.8346, 0.0001], ["Ga", 0.9992, 0.001, 0.0009], ["Ga", 0.1619, 0.3346, 0.9997], ["Ga", 0.3359, 0.6718, 0.999], ["Ga", 0.3309, 0.1666, 0.0002], ["Ga", 0.4981, 0.5013, 0.9999], ["Ga", 0.6678, 0.8343, 0.9998], ["Ga", 0.5042, 0.0066, 0.9996], ["Ga", 0.6646, 0.3341, 0.0013], ["Ga", 0.8342, 0.6667, 0.0004], ["Ga", 0.8258, 0.1675, 0.0003], ["N", 0.169, 0.6692, 0.0127], ["N", 0.3336, 0.0011, 0.013], ["N", 0.1638, 0.1687, 0.0132], ["N", 0.3317, 0.5029, 0.0123], ["N", 0.5024, 0.8366, 0.0123], ["N", 0.4959, 0.3343, 0.0131], ["N", 0.6668, 0.666, 0.0131], ["N", 0.8329, 0.0017, 0.0127], ["N", 0.6636, 0.1695, 0.0149], ["N", 0.8347, 0.5018, 0.0129], ["N", 0.0009, 0.8337, 0.0132], ["N", 0.9966, 0.3333, 0.0131], ["Ga", 0.1672, 0.667, 0.0528], ["Ga", 0.3338, 0.0003, 0.053], ["Ga", 0.1663, 0.1673, 0.0531], ["Ga", 0.3331, 0.5005, 0.0527], ["Ga", 0.5003, 0.8339, 0.0527], ["Ga", 0.4992, 0.3334, 0.0531], ["Ga", 0.6667, 0.6664, 0.0531], ["Ga", 0.8332, 0.0004, 0.053], ["Ga", 0.6661, 0.1668, 0.0538], ["Ga", 0.8339, 0.5003, 0.053], ["Ga", 0.0003, 0.8332, 0.0532], ["Ga", 0.9995, 0.3333, 0.053], ["N", 0.0, 0.5, 0.0663], ["N", 0.1667, 0.8333, 0.0663], ["N", 0.0, 0.0, 0.0663], ["N", 0.1667, 0.3333, 0.0663], ["N", 0.3333, 0.6667, 0.0663], ["N", 0.3333, 0.1667, 0.0663], ["N", 0.5, 0.5, 0.0663], ["N", 0.6667, 0.8333, 0.0663], ["N", 0.5, 0.0, 0.0663], ["N", 0.6667, 0.3333, 0.0663], ["N", 0.8333, 0.6667, 0.0663], ["N", 0.8333, 0.1667, 0.0663], ["Ga", 0.0, 0.5, 0.1064], ["Ga", 0.1667, 0.8333, 0.1064], ["Ga", 0.0, 0.0, 0.1064], ["Ga", 0.1667, 0.3333, 0.1064], ["Ga", 0.3333, 0.6667, 0.1064], ["Ga", 0.3333, 0.1667, 0.1064], ["Ga", 0.5, 0.5, 0.1064], ["Ga", 0.6667, 0.8333, 0.1064], ["Ga", 0.5, 0.0, 0.1064], ["Ga", 0.6667, 0.3333, 0.1064], ["Ga", 0.8333, 0.6667, 0.1064], ["Ga", 0.8333, 0.1667, 0.1064], ["N", 0.1667, 0.6667, 0.1195], ["N", 0.3333, 1.0, 0.1195], ["N", 0.1667, 0.1667, 0.1195], ["N", 0.3333, 0.5, 0.1195], ["N", 0.5, 0.8333, 0.1195], ["N", 0.5, 0.3333, 0.1195], ["N", 0.6667, 0.6667, 0.1195], ["N", 0.8333, 1.0, 0.1195], ["N", 0.6667, 0.1667, 0.1195], ["N", 0.8333, 0.5, 0.1195], ["N", 0.0, 0.8333, 0.1195], ["N", 1.0, 0.3333, 0.1195], ["Ga", 0.1667, 0.6667, 0.1596], ["Ga", 0.3333, 1.0, 0.1596], ["Ga", 0.1667, 0.1667, 0.1596], ["Ga", 0.3333, 0.5, 0.1596], ["Ga", 0.5, 0.8333, 0.1596], ["Ga", 0.5, 0.3333, 0.1596], ["Ga", 0.6667, 0.6667, 0.1596], ["Ga", 0.8333, 1.0, 0.1596], ["Ga", 0.6667, 0.1667, 0.1596], ["Ga", 0.8333, 0.5, 0.1596], ["Ga", 0.0, 0.8333, 0.1596], ["Ga", 1.0, 0.3333, 0.1596], ["N", 0.0, 0.5, 0.1727], ["N", 0.1667, 0.8333, 0.1727], ["N", 0.0, 0.0, 0.1727], ["N", 0.1667, 0.3333, 0.1727], ["N", 0.3333, 0.6667, 0.1727], ["N", 0.3333, 0.1667, 0.1727], ["N", 0.5, 0.5, 0.1727], ["N", 0.6667, 0.8333, 0.1727], ["N", 0.5, 0.0, 0.1727], ["N", 0.6667, 0.3333, 0.1727], ["N", 0.8333, 0.6667, 0.1727], ["N", 0.8333, 0.1667, 0.1727], ["Ga", 0.0, 0.5, 0.2128], ["Ga", 0.1667, 0.8333, 0.2128], ["Ga", 0.0, 0.0, 0.2128], ["Ga", 0.1667, 0.3333, 0.2128], ["Ga", 0.3333, 0.6667, 0.2128], ["Ga", 0.3333, 0.1667, 0.2128], ["Ga", 0.5, 0.5, 0.2128], ["Ga", 0.6667, 0.8333, 0.2128], ["Ga", 0.5, 0.0, 0.2128], ["Ga", 0.6667, 0.3333, 0.2128], ["Ga", 0.8333, 0.6667, 0.2128], ["Ga", 0.8333, 0.1667, 0.2128], ["N", 0.1667, 0.6667, 0.2259], ["N", 0.3333, 1.0, 0.2259], ["N", 0.1667, 0.1667, 0.2259], ["N", 0.3333, 0.5, 0.2259], ["N", 0.5, 0.8333, 0.2259], ["N", 0.5, 0.3333, 0.2259], ["N", 0.6667, 0.6667, 0.2259], ["N", 0.8333, 1.0, 0.2259], ["N", 0.6667, 0.1667, 0.2259], ["N", 0.8333, 0.5, 0.2259], ["N", 0.0, 0.8333, 0.2259], ["N", 1.0, 0.3333, 0.2259], ["H", 0.3333, 1.0, 0.2468], ["H", 0.1667, 0.1667, 0.2468], ["H", 0.3333, 0.5, 0.2468], ["H", 0.5, 0.8333, 0.2468], ["H", 0.6667, 0.6667, 0.2468], ["H", 0.6667, 0.1667, 0.2468], ["H", 0.8333, 0.5, 0.2468], ["H", 0.0, 0.8333, 0.2468], ["H", 1.0, 0.3333, 0.2468], ["Zn", 0.8919, 0.6556, 0.6902], ["O", 0.9591, 0.6524, 0.7639], ["O", 0.8369, 0.9216, 0.7712], ["Zn", 0.2842, 0.3001, 0.7977], ["Zn", 0.1711, 0.8355, 0.8924], ["Al", 0.0047, 0.8038, 0.7405], ["O", 0.8202, 0.6944, 0.7261], ["O", 0.6591, 0.1618, 0.8174], ["O", 0.4881, 0.2782, 0.701], ["O", 0.5307, 0.6848, 0.9037], ["O", 0.0992, 0.8675, 0.8592], ["O", 0.5118, 0.4968, 0.6127], ["Zn", 0.9892, 0.0078, 0.8993], ["Zn", 0.8625, 0.0968, 0.786], ["O", 0.6732, 0.0638, 0.8731], ["Zn", 0.1547, 0.6498, 0.7368], ["Zn", 0.4821, 0.1222, 0.722], ["O", 0.8397, 0.6738, 0.9609], ["Zn", 0.5887, 0.7091, 0.8348], ["O", 0.1054, 0.4657, 0.7503], ["O", 0.8407, 0.6683, 0.6153], ["Zn", 0.6813, 0.2139, 0.7779], ["Zn", 0.3163, 0.3287, 0.9466], ["O", 0.9514, 0.7893, 0.8099], ["Zn", 0.2917, 0.5665, 0.6837], ["Zn", 0.0025, 0.6593, 0.9437], ["O", 0.3358, 0.2998, 0.6521], ["O", 0.3505, 0.6901, 0.9599], ["O", 0.3325, 0.2639, 0.7556], ["Zn", 0.0048, 0.1371, 0.8329], ["O", 0.8043, 0.3039, 0.9212], ["O", 0.1668, 0.8293, 0.6114], ["O", 0.6405, 0.8279, 0.7115], ["O", 0.2914, 0.1519, 0.9631], ["O", 0.2179, 0.1829, 0.7024], ["Zn", 0.1847, 0.0878, 0.7393], ["Al", 0.8134, 0.8267, 0.8006], ["O", 0.1734, 0.8473, 0.9609], ["O", 0.7929, 0.1727, 0.9642], ["O", 0.173, 0.3154, 0.6139], ["O", 0.53, 0.1669, 0.9175], ["O", 0.7246, 0.7005, 0.8607], ["Zn", 0.2107, 0.0718, 0.8541], ["Zn", 0.9328, 0.3772, 0.6825], ["Zn", 0.3362, 0.9048, 0.7724], ["O", 0.4877, 0.7994, 0.8426], ["Zn", 0.8121, 0.4544, 0.8995], ["Al", 0.9675, 0.6348, 0.7992], ["O", 0.6104, 0.9828, 0.6556], ["O", 0.826, 0.4917, 0.8156], ["Zn", 0.9548, 0.2727, 0.9417], ["Zn", 0.4698, 0.1306, 0.8267], ["O", 0.3558, 0.859, 0.9039], ["Zn", 0.3737, 0.3565, 0.7169], ["O", 0.6554, 0.3243, 0.6107], ["O", 0.8417, 0.4609, 0.7066], ["O", 0.492, 0.5001, 0.9612], ["O", 0.8301, 0.8261, 0.9129], ["O", 0.8136, 0.9592, 0.8235], ["Zn", 0.589, 0.6601, 0.6905], ["Zn", 0.9118, 0.7725, 0.8514], ["O", 0.1637, 0.9264, 0.7618], ["O", 0.1705, 0.0392, 0.6544], ["Zn", 0.6697, 0.1674, 0.6329], ["O", 0.8464, 0.1744, 0.615], ["Zn", 0.6684, 0.6551, 0.6338], ["O", 0.2944, 0.4697, 0.79], ["O", 0.3212, 0.9389, 0.8121], ["O", 0.9993, 0.9583, 0.726], ["Zn", 0.8327, 0.9983, 0.6316], ["Al", 0.6866, 0.6814, 0.8956], ["O", 0.9947, 0.968, 0.9623], ["Zn", 0.3711, 0.877, 0.9428], ["O", 0.6903, 0.5293, 0.9075], ["O", 0.0223, 0.5163, 0.9621], ["Zn", 0.3238, 0.5497, 0.7536], ["O", 0.0164, 0.0188, 0.6132], ["O", 0.5631, 0.0227, 0.7055], ["O", 0.5002, 0.9762, 0.6106], ["O", 0.6614, 0.6608, 0.804], ["O", 0.9165, 0.4019, 0.8694], ["Zn", 0.504, 0.0413, 0.8875], ["O", 0.0525, 0.7276, 0.663], ["Zn", 0.6495, 0.4829, 0.9451], ["Al", 0.2031, 0.8065, 0.6868], ["Al", 0.0799, 0.5368, 0.8839], ["O", 0.7822, 0.3458, 0.6565], ["Zn", 0.4694, 0.826, 0.7224], ["Al", 0.472, 0.9987, 0.6735], ["O", 0.6548, 0.8245, 0.6158], ["O", 0.3959, 0.5366, 0.7159], ["O", 0.1183, 0.4728, 0.6612], ["Zn", 0.1623, 0.664, 0.634], ["Zn", 0.0329, 0.8548, 0.6358], ["O", 0.4682, 0.1392, 0.6543], ["O", 0.3532, 0.7569, 0.7555], ["O", 0.0862, 0.7538, 0.7157], ["O", 0.6835, 0.8154, 0.9624], ["Zn", 0.2748, 0.7571, 0.83], ["O", 0.8144, 0.1895, 0.7598], ["Zn", 0.9546, 0.3013, 0.7342], ["O", 0.9626, 0.1638, 0.9114], ["O", 0.4686, 0.2942, 0.806], ["O", 0.1634, 0.1225, 0.8152], ["O", 0.0034, 0.5029, 0.6122], ["Zn", 0.1522, 0.2934, 0.8951], ["O", 0.4784, 0.1075, 0.7617], ["O", 0.6532, 0.3345, 0.964], ["Zn", 0.4902, 0.3122, 0.6284], ["O", 0.3276, 0.3222, 0.9083], ["O", 0.6939, 0.585, 0.6706], ["Zn", 0.8455, 0.3362, 0.8306], ["Zn", 0.8288, 0.4898, 0.6283], ["Al", 0.1602, 0.9956, 0.9485], ["O", 0.2844, 0.7151, 0.7021], ["O", 0.4017, 0.125, 0.8643], ["Zn", 0.7379, 0.0176, 0.6896], ["Al", 0.1904, 0.1652, 0.6288], ["Zn", 0.0221, 0.0786, 0.6917], ["Zn", 0.4089, 0.7331, 0.8815], ["O", 0.1562, 0.3447, 0.9616], ["Al", 0.3235, 0.1527, 0.6767], ["O", 0.9705, 0.2704, 0.8126], ["Zn", 0.3533, 0.4865, 0.6346], ["Al", 0.4751, 0.2622, 0.7703], ["Al", 0.4888, 0.82, 0.6346], ["O", 0.3401, 0.8421, 0.6552], ["Zn", 0.6538, 0.4805, 0.8037], ["O", 0.3409, 0.6714, 0.6139], ["O", 0.2215, 0.6547, 0.8644], ["Zn", 0.4159, 0.2235, 0.8998], ["O", 0.0191, 0.6334, 0.9048], ["O", 0.4675, 0.6613, 0.658], ["Zn", 0.1867, 0.5253, 0.9439], ["O", 0.1443, 0.9799, 0.9136], ["O", 0.8673, 0.9744, 0.6684], ["O", 0.1176, 0.6261, 0.8068], ["Zn", 0.338, 0.991, 0.6258], ["O", 0.1475, 0.4621, 0.9068], ["Al", 0.8358, 0.8281, 0.9484], ["Zn", 0.8342, 0.2046, 0.8901], ["Zn", 0.0201, 0.3476, 0.6296], ["Zn", 0.5091, 0.6781, 0.9427], ["Zn", 0.1488, 0.9514, 0.8013], ["Zn", 0.6563, 0.9945, 0.8368], ["Zn", 0.6687, 0.3881, 0.6831], ["Al", 0.655, 0.1964, 0.9446], ["O", 0.6532, 0.3846, 0.7656], ["Zn", 0.793, 0.858, 0.7339], ["O", 0.0859, 0.1371, 0.8678], ["O", 0.9188, 0.2077, 0.6999], ["O", 0.319, 0.9929, 0.694], ["O", 0.3208, 0.1539, 0.608], ["Zn", 0.7962, 0.5162, 0.7415], ["O", 0.5169, 0.0276, 0.9624], ["Zn", 0.1115, 0.4544, 0.7935]]}, "definitions": "The barrier for holes is the channel's valence edge less the insulator's, and that for electrons is the insulator's conduction edge less the channel's. By our own rule, the glass's valence edge passes over one filled level for every 20 anions, which in oxides usually puts it 0.2 to 0.7 eV under the highest, and with nitrogen can put it further. Its conduction edge passes over up to as many empty levels that are spread over fewer than ten atoms.", "run_times": ["r²SCAN and HSE06 on the channel's crystal (4 atoms): 11 s on 16 vCPUs (Intel Xeon).", "melt, quench and vibrations of the glass with PET-MAD, 6 runs (147 atoms): 2,968 to 3,508 s each on 4 vCPUs (AMD EPYC, Intel Xeon).", "r²SCAN relaxation of the glass in the DFT code, 6 runs (147 atoms): 330 to 1,006 s each on 16 vCPUs (Intel Xeon).", "levels of the glass in the DFT code, once with HSE06 and twice with dielectric-dependent PBE0, 6 runs (147 atoms): 983 to 1,627 s each on 16 vCPUs (Intel Xeon).", "melt and quench of the insulator on the channel with PET-MAD, 10 runs (324 atoms): 798 to 3,679 s each on 16 vCPUs (AMD EPYC, Intel Xeon).", "r²SCAN relaxation of the stack in the DFT code, 10 runs (414 atoms): 394 to 1,467 s each on 16 vCPUs (Intel Xeon)."]}